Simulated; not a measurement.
{"formula": "LaAuIn3", "space_group": "I4mm", "property": "electric field gradients and quadrupole couplings", "method": {"name": "r²SCAN", "program": "dft", "known_error": "These runs use's own PAW data, which differ from the ground state's."}, "notes": ["The gradients are for atoms at rest. Vzz is the tensor's principal value of largest size. A coupling is the size of eQVzz/h, for the isotope's tabulated quadrupole moment Q (Stone, IAEA, INDC(NDS)-0833, 2021). A site's number counts its element's sites in the structure's order.", "Spin–orbit coupling is left out, which can move the gradients at and beside Au and In. In our tests it moved some heavy elements' by next to nothing, and Bi's in Bi₂Se₃ by over half.", "At La, In1 and In2, a coarser mesh of k-points may change the gradient by up to a quarter, or by 0.04 × 10²¹ V/m² where it is small."], "caution": "Some of these results are doubtful; see the notes after them.", "structure": {"cell": {"a": 4.577, "c": 12.156}, "sites": [["La", "2a", 0, 0, 0], ["Au", "2a", 0, 0, 0.3871], ["In", "2a", 0, 0, 0.604], ["In", "4b", 0, 0.5, 0.2577]], "relaxed_in": "r²SCAN", "starting_structure": "a guess, made by putting other elements into another crystal's structure, and relaxing or resizing it with learned potentials"}, "values": {"sites": {"La": {"Vzz_1e21_V_per_m2": 7.52, "asymmetry": 0.0, "isotope": "139La", "quadrupole_coupling_size_MHz": 37.5, "highest_NQR_line_MHz": 8.03}, "Au": {"Vzz_1e21_V_per_m2": -4.71, "asymmetry": 0.0, "Vzz_axis": "along c (towards a neighbouring In)", "isotope": "197Au", "quadrupole_coupling_size_MHz": 62.3, "highest_NQR_line_MHz": 31.2}, "In1": {"Vzz_1e21_V_per_m2": -5.4, "asymmetry": 0.0, "isotope": "115In", "quadrupole_coupling_size_MHz": 101, "highest_NQR_line_MHz": 16.8}, "In2": {"Vzz_1e21_V_per_m2": -8.57, "asymmetry": 0.97, "isotope": "115In", "quadrupole_coupling_size_MHz": 160, "highest_NQR_line_MHz": 24.5}}}, "ground_state": {"method": "r²SCAN", "program": "dft", "energy_above_hull_meV_per_atom": 0, "magnetic_order": "none"}, "notes_on_the_results": {"notes": ["By Löwdin's projections in the DFT code, Au's d orbitals hold 9.60 electrons, and dxy + dx²−y² − (dxz + dyz)/2 − dz² is 0.00, with z along the axis of Vzz. These counts move charge from anions to cations, so they compare only between sites with like neighbours, and to about 0.03 electron. A positive imbalance makes Vzz more positive, but uneven p orbitals, which aren't counted, often outweigh it.", "The gradient at Au is less sure than the known error says. Those of linear gold(I) were 11 to 38% too small, and those of square-planar gold(III) up to 1.9 mm/s off, most of all where the measured one is near zero.", "Where the asymmetry is near 1, Vzz's sign and axis say little."]}, "run_times": {"this_property": ["r²SCAN single point with electric field gradients (5 atoms, 3,087 k-points): 33 s on 4 vCPUs (Intel Xeon).", "r²SCAN single point with electric field gradients on a coarser k-mesh as a check (5 atoms, 1,600 k-points): 20 s on 4 vCPUs (Intel Xeon).", "r²SCAN single point (5 atoms, 800 k-points): 21 s on 4 vCPUs (AMD EPYC).", "Together these used 4.9 vCPU-minutes."]}}